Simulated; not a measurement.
{"formula": "Ca2Ge", "space_group": "Pnma", "property": "relaxed structure and ground state", "method": {"name": "PBEsol", "program": "VASP 6.6.1", "in_general": "The crystal is relaxed with density functional theory in VASP, a plane-wave PAW code, using PBEsol, a GGA functional, with spin. DFT starts from a learned potential's guess (PET-MAD or PET-OMat) where that lies near the starting structure, and from the starting structure too where the guess goes far. A few collinear magnetic orders are tried wherever a moment survives, and the relaxation keeps the starting symmetry unless such an order lowers it. All this is at 0 K, for perfectly ordered crystals, without zero-point energy, spin–orbit coupling, a Hubbard U or long-range dispersion forces. VASP gives the energies, forces and stresses, and our own optimiser moves the atoms and the cell, with the stress corrected for the finite cutoff.", "caveats": ["This is the usual orthorhombic Ca₂Ge. A hexagonal structure has also been reported, whose bonds are implausible."]}, "values": {"volume_Å3_per_atom": 26.88, "density_g_per_cm3": 3.15, "formation_energy_eV_per_atom": -0.652, "band_gap_eV": 0.21, "least_direct_gap_eV": 0.21, "magnetic_order": "none"}, "structure": {"cell": {"a": 7.504, "b": 4.806, "c": 8.943}, "sites": [["Ca", "4c", 0.0189, 0.25, 0.1804], ["Ca", "4c", 0.1565, 0.25, 0.5751], ["Ge", "4c", 0.2522, 0.25, 0.8964]], "relaxed_in": "PBEsol", "starting_structure": "a calculated one from the Materials Project", "before_relaxation": {"space_group": "Pnma", "cell": {"a": 7.649, "b": 4.851, "c": 9.014}, "sites": [["Ca", "4c", 0.0182, 0.25, 0.1783], ["Ca", "4c", 0.1544, 0.25, 0.5762], ["Ge", "4c", 0.2535, 0.25, 0.8978]]}}, "notes_on_the_results": {"notes": ["Relaxed Ca₂Ge: space group Pnma, 12 atoms in the primitive cell, 26.88 Å³ per atom, 3.15 g/cm³", "Neighbours: Ca1 has 5 Ge (1 at 3.08, 2 at 3.22 and 2 at 3.53 Å) and 10 Ca at 3.51 to 4.03 Å. Ca2 has 4 Ge (1 at 2.96, 2 at 2.97 and 1 at 3.04 Å) and 8 Ca at 3.51 to 3.68 Å. Ge has 9 Ca at 2.96 to 3.53 Å.", "Formation energy: −0.652 eV per atom, from fcc Ca (space group Fm-3m) and Ge (space group Fd-3m).", "Magnetism: no moments survive from a start with parallel spins.", "Band gap (PBEsol): 0.21 eV, direct, at Γ."]}, "run_times": {"this_calculation": ["VASP, PBEsol single point, 2 runs (12 atoms): 43 s (16 k-points, spin-polarised, light settings) and 81 s (72 k-points) on 16 vCPUs.", "The learned potential PET-OMat, finite-difference Hessian to precondition DFT's relaxation (12 atoms): 8 s on 4 vCPUs (Intel Xeon).", "VASP, PBEsol relaxation (12 atoms, 45 k-points, 3 steps): 88 s on 16 vCPUs (Intel Xeon).", "VASP, PBEsol single point with band energies (12 atoms, 72 k-points, bands at 109 k-points): 4.7 min on 16 vCPUs (AMD EPYC).", "Together these used 2.2 vCPU-hours."]}}